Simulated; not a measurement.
{"series": "Hf0.5Zr0.5O2 with n Ba on cation sites and n W on cation sites, in a cell of 32 formula units, stress-free", "what_changes": "the number n", "about": "These values are gathered from the members' own records, and the series may have further members that aren't given here. A pair of members is compared in the methods that have both. The methods disagree on it if two put it in opposite orders, each by more than any stated margin, and it's otherwise too close to tell if one is within that margin. Signs are counted likewise. A percentage is null where the mean size is within the margin. Agreement between methods doesn't show that they're right.", "quantities": [{"quantity": "the monoclinic (P2₁/c) phase's energy over the polar phase's, in meV per formula unit", "methods_and_checks": ["DFT, from structures that the learned potential PET-MAD proposed. Each semilocal functional has its own relaxations, and any other method is a single point on those of r²SCAN+rVV10. The nearest checks against measurements follow, for r²SCAN+rVV10. The tetragonal phase's energy over the monoclinic's at 0 K, against the heats of that change in hot HfO2 and ZrO2: 28% too high on 2 values (mark 30%); the change is 98% off. This missed our marks. Whether the dopants with which one lab found a high remanent polarisation (Y, La, Sr, Ba, Nd, Sm and Er) favour polar over monoclinic HfO2, at 6.25%, more than those with a low one (Al, Ga, In, Mg, Co and Ni): 42 of 42 pairs go the right way. This met our marks. The order within either group wasn't tested. Which way HfO2's phases move with more Y, Sr, Ba, Mg or Ce, against experiment: 5 of 6 go the right way. This met our marks. The wrong one is Mg's."], "members": [{"member": "n = 0 (Hf16Zr16O64)", "r²SCAN+rVV10": -38.9, "r²SCAN": -55.7, "PBEsol": -56.4, "LDA": -44.2, "HSE06": -65.6}, {"member": "n = 1 (Hf15Zr15BaWO64)", "r²SCAN+rVV10": -26.9, "r²SCAN": -39.8, "PBEsol": -42.8, "LDA": -33.3, "HSE06": -46.9}, {"member": "n = 2 (Hf14Zr14Ba2W2O64)", "r²SCAN+rVV10": -21.0, "r²SCAN": -39.6, "PBEsol": -31.1, "LDA": -15.0, "HSE06": -54.0}], "agreement": {"margin": 2.0, "all methods": {"on_each_member's_sign": {"agree": 3, "disagree": 0}, "on_each_pair's_order": {"agree": 2, "disagree": 1}}, "r²SCAN against r²SCAN+rVV10": {"on_each_member's_sign": {"agree": 3, "disagree": 0}, "on_each_pair's_order": {"agree": 2, "disagree": 0, "too_close_to_tell": 1}, "mean_difference": -16.1, "mean_absolute_difference_as_percent_of_the_mean_size": 55.6, "mean_absolute_difference_in_changes_between_members_as_percent_of_their_mean_size": 31.8}, "PBEsol against r²SCAN+rVV10": {"on_each_member's_sign": {"agree": 3, "disagree": 0}, "on_each_pair's_order": {"agree": 3, "disagree": 0}, "mean_difference": -14.5, "mean_absolute_difference_as_percent_of_the_mean_size": 50.1, "mean_absolute_difference_in_changes_between_members_as_percent_of_their_mean_size": 41.3}, "LDA against r²SCAN+rVV10": {"on_each_member's_sign": {"agree": 3, "disagree": 0}, "on_each_pair's_order": {"agree": 3, "disagree": 0}, "mean_difference": -1.9, "mean_absolute_difference_as_percent_of_the_mean_size": 20.4, "mean_absolute_difference_in_changes_between_members_as_percent_of_their_mean_size": 69.3}, "HSE06 against r²SCAN+rVV10": {"on_each_member's_sign": {"agree": 3, "disagree": 0}, "on_each_pair's_order": {"agree": 2, "disagree": 1}, "mean_difference": -26.6, "mean_absolute_difference_as_percent_of_the_mean_size": 91.8, "mean_absolute_difference_in_changes_between_members_as_percent_of_their_mean_size": 72.6}}}, {"quantity": "the tetragonal (P4₂/nmc) phase's energy over the polar phase's, in meV per formula unit", "methods_and_checks": ["DFT, from structures that the learned potential PET-MAD proposed. Each semilocal functional has its own relaxations, and any other method is a single point on those of r²SCAN+rVV10. The nearest checks against measurements follow, for r²SCAN+rVV10. The tetragonal phase's energy over the monoclinic's at 0 K, against the heats of that change in hot HfO2 and ZrO2: 28% too high on 2 values (mark 30%); the change is 98% off. This missed our marks. Whether the dopants with which one lab found a high remanent polarisation (Y, La, Sr, Ba, Nd, Sm and Er) favour polar over monoclinic HfO2, at 6.25%, more than those with a low one (Al, Ga, In, Mg, Co and Ni): 42 of 42 pairs go the right way. This met our marks. The order within either group wasn't tested. Which way HfO2's phases move with more Y, Sr, Ba, Mg or Ce, against experiment: 5 of 6 go the right way. This met our marks. The wrong one is Mg's."], "members": [{"member": "n = 0 (Hf16Zr16O64)", "r²SCAN+rVV10": 53.9, "r²SCAN": 56.4, "PBEsol": 50.5, "LDA": 39.2, "HSE06": 54.2}, {"member": "n = 1 (Hf15Zr15BaWO64)", "note": "No value, as the tetragonal phase relaxed to a structure nearer to the polar phase."}, {"member": "n = 2 (Hf14Zr14Ba2W2O64)", "note": "Its own record lists a doubt. The cell that is listed as tetragonal is so only on average. It has distorted with the cell's own period, and only 50% of the Hf and Zr that could have eight bonds keep them. An undistorted tetragonal phase would lie higher.", "r²SCAN+rVV10": -18.6, "r²SCAN": -15.7, "PBEsol": -15.9, "LDA": -20.0, "HSE06": -16.5}], "agreement": {"margin": 2.0, "all methods": {"on_each_member's_sign": {"agree": 2, "disagree": 0}, "on_each_pair's_order": {"agree": 1, "disagree": 0}}, "r²SCAN against r²SCAN+rVV10": {"on_each_member's_sign": {"agree": 2, "disagree": 0}, "on_each_pair's_order": {"agree": 1, "disagree": 0}, "mean_difference": 2.7, "mean_absolute_difference_as_percent_of_the_mean_size": 7.4, "mean_absolute_difference_in_changes_between_members_as_percent_of_their_mean_size": 0.6}, "PBEsol against r²SCAN+rVV10": {"on_each_member's_sign": {"agree": 2, "disagree": 0}, "on_each_pair's_order": {"agree": 1, "disagree": 0}, "mean_difference": -0.35, "mean_absolute_difference_as_percent_of_the_mean_size": 8.4, "mean_absolute_difference_in_changes_between_members_as_percent_of_their_mean_size": 8.4}, "LDA against r²SCAN+rVV10": {"on_each_member's_sign": {"agree": 2, "disagree": 0}, "on_each_pair's_order": {"agree": 1, "disagree": 0}, "mean_difference": -8.05, "mean_absolute_difference_as_percent_of_the_mean_size": 22.2, "mean_absolute_difference_in_changes_between_members_as_percent_of_their_mean_size": 18.3}, "HSE06 against r²SCAN+rVV10": {"on_each_member's_sign": {"agree": 2, "disagree": 0}, "on_each_pair's_order": {"agree": 1, "disagree": 0}, "mean_difference": 1.2, "mean_absolute_difference_as_percent_of_the_mean_size": 3.3, "mean_absolute_difference_in_changes_between_members_as_percent_of_their_mean_size": 2.5}}}, {"quantity": "the polar phase's gap, in eV", "methods_and_checks": ["DFT, from structures that the learned potential PET-MAD proposed. Each semilocal functional has its own relaxations, and any other method is a single point on those of r²SCAN+rVV10. The gap counts a defect's level. The nearest checks against measurements follow. The HSE06 gap, against a film of Hf0.5Zr0.5O2: 6% too high on 1 value (mark 10%). This met our marks."], "members": [{"member": "n = 0 (Hf16Zr16O64)", "r²SCAN+rVV10": 4.58, "r²SCAN": 4.58, "PBEsol": 4.03, "LDA": 4.05, "HSE06": 5.72}, {"member": "n = 1 (Hf15Zr15BaWO64)", "r²SCAN+rVV10": 2.65, "r²SCAN": 2.76, "PBEsol": 2.32, "LDA": 2.2, "HSE06": 3.68}, {"member": "n = 2 (Hf14Zr14Ba2W2O64)", "r²SCAN+rVV10": 2.84, "r²SCAN": 2.93, "PBEsol": 2.44, "LDA": 2.36, "HSE06": 3.88}], "agreement": {"margin": 0.03, "all methods": {"on_each_member's_sign": {"agree": 3, "disagree": 0}, "on_each_pair's_order": {"agree": 3, "disagree": 0}}, "r²SCAN against r²SCAN+rVV10": {"on_each_member's_sign": {"agree": 3, "disagree": 0}, "on_each_pair's_order": {"agree": 3, "disagree": 0}, "mean_difference": 0.0667, "mean_absolute_difference_as_percent_of_the_mean_size": 2.0, "mean_absolute_difference_in_changes_between_members_as_percent_of_their_mean_size": 5.7}, "PBEsol against r²SCAN+rVV10": {"on_each_member's_sign": {"agree": 3, "disagree": 0}, "on_each_pair's_order": {"agree": 3, "disagree": 0}, "mean_difference": -0.427, "mean_absolute_difference_as_percent_of_the_mean_size": 12.7, "mean_absolute_difference_in_changes_between_members_as_percent_of_their_mean_size": 11.4}, "LDA against r²SCAN+rVV10": {"on_each_member's_sign": {"agree": 3, "disagree": 0}, "on_each_pair's_order": {"agree": 3, "disagree": 0}, "mean_difference": -0.487, "mean_absolute_difference_as_percent_of_the_mean_size": 14.5, "mean_absolute_difference_in_changes_between_members_as_percent_of_their_mean_size": 4.1}, "HSE06 against r²SCAN+rVV10": {"on_each_member's_sign": {"agree": 3, "disagree": 0}, "on_each_pair's_order": {"agree": 3, "disagree": 0}, "mean_difference": 1.07, "mean_absolute_difference_as_percent_of_the_mean_size": 31.9, "mean_absolute_difference_in_changes_between_members_as_percent_of_their_mean_size": 5.7}}}, {"quantity": "the barrier to uniform reversal by the tetragonal structure, in meV per formula unit", "methods_and_checks": ["DFT, from structures that the learned potential PET-MAD proposed. Each semilocal functional has its own relaxations, and any other method is a single point on those of r²SCAN+rVV10. A barrier is its top over the starting state, so it leaves out the larger climb from any lower structure on the way. Barriers have no measured values. The nearest checks against measurements follow, for r²SCAN+rVV10. The steepest slope of a uniform reversal's energy against its polarisation, on the route where it's least, against the coercive fields along c of (111) HfO2 films with Ce, Y or Zr: 7.7 times as large on 5 values (mark 50%). This missed our marks. Films switch by nuclei and moving walls."], "members": [{"member": "n = 0 (Hf16Zr16O64)", "r²SCAN+rVV10": 62.2, "r²SCAN": 61.1, "PBEsol": 59.2, "LDA": 56.9, "HSE06": 59.4}, {"member": "n = 1 (Hf15Zr15BaWO64)", "r²SCAN+rVV10": 46.1, "r²SCAN": 42.6, "PBEsol": 45.6, "LDA": 46.3, "HSE06": 39.0}, {"member": "n = 2 (Hf14Zr14Ba2W2O64)", "r²SCAN+rVV10": 12.2, "r²SCAN": 5.7, "PBEsol": 14.5, "LDA": 18.3, "HSE06": 9.5}], "agreement": {"margin": 2.0, "all methods": {"on_each_member's_sign": {"agree": 3, "disagree": 0}, "on_each_pair's_order": {"agree": 3, "disagree": 0}}, "r²SCAN against r²SCAN+rVV10": {"on_each_member's_sign": {"agree": 3, "disagree": 0}, "on_each_pair's_order": {"agree": 3, "disagree": 0}, "mean_difference": -3.7, "mean_absolute_difference_as_percent_of_the_mean_size": 9.2, "mean_absolute_difference_in_changes_between_members_as_percent_of_their_mean_size": 10.8}, "PBEsol against r²SCAN+rVV10": {"on_each_member's_sign": {"agree": 3, "disagree": 0}, "on_each_pair's_order": {"agree": 3, "disagree": 0}, "mean_difference": -0.4, "mean_absolute_difference_as_percent_of_the_mean_size": 4.8, "mean_absolute_difference_in_changes_between_members_as_percent_of_their_mean_size": 10.6}, "LDA against r²SCAN+rVV10": {"on_each_member's_sign": {"agree": 3, "disagree": 0}, "on_each_pair's_order": {"agree": 3, "disagree": 0}, "mean_difference": 0.333, "mean_absolute_difference_as_percent_of_the_mean_size": 9.6, "mean_absolute_difference_in_changes_between_members_as_percent_of_their_mean_size": 22.8}, "HSE06 against r²SCAN+rVV10": {"on_each_member's_sign": {"agree": 3, "disagree": 0}, "on_each_pair's_order": {"agree": 3, "disagree": 0}, "mean_difference": -4.2, "mean_absolute_difference_as_percent_of_the_mean_size": 10.5, "mean_absolute_difference_in_changes_between_members_as_percent_of_their_mean_size": 8.8}}}, {"quantity": "the barrier to uniform reversal across the cation planes, in meV per formula unit", "methods_and_checks": ["DFT, from structures that the learned potential PET-MAD proposed. Each semilocal functional has its own relaxations, and any other method is a single point on those of r²SCAN+rVV10. A barrier is its top over the starting state, so it leaves out the larger climb from any lower structure on the way. Barriers have no measured values. The nearest checks against measurements follow, for r²SCAN+rVV10. The steepest slope of a uniform reversal's energy against its polarisation, on the route where it's least, against the coercive fields along c of (111) HfO2 films with Ce, Y or Zr: 7.7 times as large on 5 values (mark 50%). This missed our marks. Films switch by nuclei and moving walls."], "members": [{"member": "n = 0 (Hf16Zr16O64)", "r²SCAN+rVV10": 148.2, "r²SCAN": 161.8, "PBEsol": 152.4, "LDA": 148.3, "HSE06": 181.5}, {"member": "n = 1 (Hf15Zr15BaWO64)", "r²SCAN+rVV10": 133.2, "r²SCAN": 145.6, "PBEsol": 134.8, "LDA": 131.1, "HSE06": 163.7}, {"member": "n = 2 (Hf14Zr14Ba2W2O64)", "r²SCAN+rVV10": 116.8, "r²SCAN": 129.8, "PBEsol": 115.6, "LDA": 116.2, "HSE06": 148.2}], "agreement": {"margin": 2.0, "all methods": {"on_each_member's_sign": {"agree": 3, "disagree": 0}, "on_each_pair's_order": {"agree": 3, "disagree": 0}}, "r²SCAN against r²SCAN+rVV10": {"on_each_member's_sign": {"agree": 3, "disagree": 0}, "on_each_pair's_order": {"agree": 3, "disagree": 0}, "mean_difference": 13.0, "mean_absolute_difference_as_percent_of_the_mean_size": 9.8, "mean_absolute_difference_in_changes_between_members_as_percent_of_their_mean_size": 3.8}, "PBEsol against r²SCAN+rVV10": {"on_each_member's_sign": {"agree": 3, "disagree": 0}, "on_each_pair's_order": {"agree": 3, "disagree": 0}, "mean_difference": 1.53, "mean_absolute_difference_as_percent_of_the_mean_size": 1.8, "mean_absolute_difference_in_changes_between_members_as_percent_of_their_mean_size": 17.2}, "LDA against r²SCAN+rVV10": {"on_each_member's_sign": {"agree": 3, "disagree": 0}, "on_each_pair's_order": {"agree": 3, "disagree": 0}, "mean_difference": -0.867, "mean_absolute_difference_as_percent_of_the_mean_size": 0.7, "mean_absolute_difference_in_changes_between_members_as_percent_of_their_mean_size": 7.0}, "HSE06 against r²SCAN+rVV10": {"on_each_member's_sign": {"agree": 3, "disagree": 0}, "on_each_pair's_order": {"agree": 3, "disagree": 0}, "mean_difference": 31.7, "mean_absolute_difference_as_percent_of_the_mean_size": 23.9, "mean_absolute_difference_in_changes_between_members_as_percent_of_their_mean_size": 8.9}}}, {"quantity": "the barrier on the lowest free path found, in meV per formula unit", "methods_and_checks": ["DFT, from structures that the learned potential PET-MAD proposed. Each semilocal functional has its own relaxations, and any other method is a single point on those of r²SCAN+rVV10. A barrier is its top over the starting state, so it leaves out the larger climb from any lower structure on the way. On a free path the rows of atoms needn't reverse in step, so its barrier depends on the cell's size. The main method is r²SCAN+rVV10. The other methods have only the saddle that is highest in the main one. Barriers have no measured values. The nearest checks against measurements follow, for r²SCAN+rVV10. The steepest slope of a uniform reversal's energy against its polarisation, on the route where it's least, against the coercive fields along c of (111) HfO2 films with Ce, Y or Zr: 7.7 times as large on 5 values (mark 50%). This missed our marks. Films switch by nuclei and moving walls."], "members": [{"member": "n = 0 (Hf16Zr16O64)", "r²SCAN+rVV10": 56.8, "r²SCAN": 61.4, "PBEsol": 56.3, "LDA": 55.9}, {"member": "n = 1 (Hf15Zr15BaWO64)", "note": "Its own record lists a doubt. In LDA no saddle was found near the free path's top, so it has no value there.", "r²SCAN+rVV10": 31.2, "r²SCAN": 30.5, "PBEsol": 30.0, "HSE06": 29.3}, {"member": "n = 2 (Hf14Zr14Ba2W2O64)", "note": "Its own record lists a doubt. In r²SCAN no saddle was found near the free path's top, so it has no value there. On the free path HSE06 has only a point at the r²SCAN+rVV10 top, and is much lower there. Its own top may lie elsewhere on that path and be higher.", "r²SCAN+rVV10": 3.1, "PBEsol": 5.8, "LDA": 9.8, "HSE06": 1.0}]}, {"quantity": "the polarisation that reverses by the tetragonal structure, in μC/cm²", "methods_and_checks": ["DFT, from structures that the learned potential PET-MAD proposed. Each semilocal functional has its own relaxations, and any other method is a single point on those of r²SCAN+rVV10. The nearest checks against measurements follow, for r²SCAN+rVV10. The polarisation by the tetragonal route, against spontaneous ones inferred from Y-doped HfO2 films: 12% off on 3 values (mark 20%). This met our marks. That polarisation, against √3 times the remanent one of (111) HfO2 films with Ce, Y or Zr: 2.1 times as large on 5 values (mark 20%); the changes are 46% off; 2 of 2 go the right way. This missed our marks. A remanent value counts only the part of a film that is polar and switches."], "members": [{"member": "n = 0 (Hf16Zr16O64)", "r²SCAN+rVV10": 53.8, "r²SCAN": 52.0, "PBEsol": 54.5, "LDA": 56.7}, {"member": "n = 1 (Hf15Zr15BaWO64)", "r²SCAN+rVV10": 52.3, "r²SCAN": 49.0, "PBEsol": 52.7, "LDA": 55.7}, {"member": "n = 2 (Hf14Zr14Ba2W2O64)", "r²SCAN+rVV10": 42.8, "r²SCAN": 36.1, "PBEsol": 45.9, "LDA": 51.2}], "agreement": {"margin": 0.3, "all methods": {"on_each_member's_sign": {"agree": 3, "disagree": 0}, "on_each_pair's_order": {"agree": 3, "disagree": 0}}, "r²SCAN against r²SCAN+rVV10": {"on_each_member's_sign": {"agree": 3, "disagree": 0}, "on_each_pair's_order": {"agree": 3, "disagree": 0}, "mean_difference": -3.93, "mean_absolute_difference_as_percent_of_the_mean_size": 7.9, "mean_absolute_difference_in_changes_between_members_as_percent_of_their_mean_size": 44.5}, "PBEsol against r²SCAN+rVV10": {"on_each_member's_sign": {"agree": 3, "disagree": 0}, "on_each_pair's_order": {"agree": 3, "disagree": 0}, "mean_difference": 1.4, "mean_absolute_difference_as_percent_of_the_mean_size": 2.8, "mean_absolute_difference_in_changes_between_members_as_percent_of_their_mean_size": 24.5}, "LDA against r²SCAN+rVV10": {"on_each_member's_sign": {"agree": 3, "disagree": 0}, "on_each_pair's_order": {"agree": 3, "disagree": 0}, "mean_difference": 4.9, "mean_absolute_difference_as_percent_of_the_mean_size": 9.9, "mean_absolute_difference_in_changes_between_members_as_percent_of_their_mean_size": 50.0}}}, {"quantity": "the polarisation that reverses across the cation planes, in μC/cm²", "methods_and_checks": ["DFT, from structures that the learned potential PET-MAD proposed. Each semilocal functional has its own relaxations, and any other method is a single point on those of r²SCAN+rVV10. The nearest checks against measurements follow, for r²SCAN+rVV10. The polarisation by the tetragonal route, against spontaneous ones inferred from Y-doped HfO2 films: 12% off on 3 values (mark 20%). This met our marks. That polarisation, against √3 times the remanent one of (111) HfO2 films with Ce, Y or Zr: 2.1 times as large on 5 values (mark 20%); the changes are 46% off; 2 of 2 go the right way. This missed our marks. A remanent value counts only the part of a film that is polar and switches."], "members": [{"member": "n = 0 (Hf16Zr16O64)", "r²SCAN+rVV10": 67.3, "r²SCAN": 68.5, "PBEsol": 67.0, "LDA": 66.7}, {"member": "n = 1 (Hf15Zr15BaWO64)", "r²SCAN+rVV10": 67.3, "r²SCAN": 69.7, "PBEsol": 67.4, "LDA": 66.5}, {"member": "n = 2 (Hf14Zr14Ba2W2O64)", "r²SCAN+rVV10": 79.1, "r²SCAN": 81.7, "PBEsol": 77.5, "LDA": 73.2}], "agreement": {"margin": 0.3, "all methods": {"on_each_member's_sign": {"agree": 3, "disagree": 0}, "on_each_pair's_order": {"agree": 2, "disagree": 0, "too_close_to_tell": 1}}, "r²SCAN against r²SCAN+rVV10": {"on_each_member's_sign": {"agree": 3, "disagree": 0}, "on_each_pair's_order": {"agree": 2, "disagree": 0, "too_close_to_tell": 1}, "mean_difference": 2.07, "mean_absolute_difference_as_percent_of_the_mean_size": 2.9, "mean_absolute_difference_in_changes_between_members_as_percent_of_their_mean_size": 11.9}, "PBEsol against r²SCAN+rVV10": {"on_each_member's_sign": {"agree": 3, "disagree": 0}, "on_each_pair's_order": {"agree": 2, "disagree": 0, "too_close_to_tell": 1}, "mean_difference": -0.6, "mean_absolute_difference_as_percent_of_the_mean_size": 0.9, "mean_absolute_difference_in_changes_between_members_as_percent_of_their_mean_size": 14.4}, "LDA against r²SCAN+rVV10": {"on_each_member's_sign": {"agree": 3, "disagree": 0}, "on_each_pair's_order": {"agree": 2, "disagree": 0, "too_close_to_tell": 1}, "mean_difference": -2.43, "mean_absolute_difference_as_percent_of_the_mean_size": 3.4, "mean_absolute_difference_in_changes_between_members_as_percent_of_their_mean_size": 44.9}}}]}